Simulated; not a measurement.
{"series": "AlN with 8 X on cation sites and 4 Ta on cation sites, in a cell of 48 formula units, stress-free", "what_changes": "the element X", "about": "These values are gathered from the members' own records, and the series may have further members that aren't given here. A pair of members is compared in the methods that have both. The methods disagree on it if two put it in opposite orders, each by more than any stated margin, and it's otherwise too close to tell if one is within that margin. Signs are counted likewise. A percentage is null where the mean size is within the margin. Agreement between methods doesn't show that they're right.", "quantities": [{"quantity": "the rock salt phase's energy over the wurtzite phase's, in meV per formula unit", "methods_and_checks": ["DFT, from structures that the learned potential PET-MAD proposed. Each semilocal functional has its own relaxations, and any other method is a single point on those of r²SCAN+rVV10. Rock salt's cations are always quasi-random. The nearest checks against measurements follow, for r²SCAN+rVV10. The dopant's share past which rock salt is lower than wurtzite, against where it first appears in films: 33% off on 4 values (mark 25%). This missed our marks. It's 49% against 35 to 40% in AlScN, 37% against 58% in ZnMgO, and 19% against 30% in AlCrN."], "members": [{"member": "Mg", "r²SCAN+rVV10": 183.2, "r²SCAN": 226.9, "PBEsol": 105.7, "LDA": 87.0, "HSE06": 183.4}, {"member": "Ca", "r²SCAN+rVV10": 259.4, "r²SCAN": 301.7, "PBEsol": 175.4, "LDA": 158.4, "HSE06": 267.1}, {"member": "Zn", "r²SCAN+rVV10": 329.7, "r²SCAN": 374.8, "PBEsol": 251.7, "LDA": 243.1, "HSE06": 329.8}], "agreement": {"margin": 2.0, "all methods": {"on_each_member's_sign": {"agree": 3, "disagree": 0}, "on_each_pair's_order": {"agree": 3, "disagree": 0}}, "r²SCAN against r²SCAN+rVV10": {"on_each_member's_sign": {"agree": 3, "disagree": 0}, "on_each_pair's_order": {"agree": 3, "disagree": 0}, "mean_difference": 43.7, "mean_absolute_difference_as_percent_of_the_mean_size": 17.0, "mean_absolute_difference_in_changes_between_members_as_percent_of_their_mean_size": 1.9}, "PBEsol against r²SCAN+rVV10": {"on_each_member's_sign": {"agree": 3, "disagree": 0}, "on_each_pair's_order": {"agree": 3, "disagree": 0}, "mean_difference": -79.8, "mean_absolute_difference_as_percent_of_the_mean_size": 31.0, "mean_absolute_difference_in_changes_between_members_as_percent_of_their_mean_size": 4.4}, "LDA against r²SCAN+rVV10": {"on_each_member's_sign": {"agree": 3, "disagree": 0}, "on_each_pair's_order": {"agree": 3, "disagree": 0}, "mean_difference": -94.6, "mean_absolute_difference_as_percent_of_the_mean_size": 36.7, "mean_absolute_difference_in_changes_between_members_as_percent_of_their_mean_size": 9.8}, "HSE06 against r²SCAN+rVV10": {"on_each_member's_sign": {"agree": 3, "disagree": 0}, "on_each_pair's_order": {"agree": 3, "disagree": 0}, "mean_difference": 2.67, "mean_absolute_difference_as_percent_of_the_mean_size": 1.0, "mean_absolute_difference_in_changes_between_members_as_percent_of_their_mean_size": 5.2}}}, {"quantity": "the wurtzite phase's gap, in eV", "methods_and_checks": ["DFT, from structures that the learned potential PET-MAD proposed. Each semilocal functional has its own relaxations, and any other method is a single point on those of r²SCAN+rVV10. The gap counts a defect's level. The nearest checks against measurements follow. The HSE06 gap, against AlScN, AlBN, AlYN and ZnMgO films: 12% off on 13 values (mark 10%); the changes are 39% off; 7 of 8 go the right way. This missed our marks."], "members": [{"member": "Mg", "r²SCAN+rVV10": 2.34, "r²SCAN": 2.35, "PBEsol": 1.99, "LDA": 1.97, "HSE06": 3.17}, {"member": "Ca", "r²SCAN+rVV10": 2.0, "r²SCAN": 2.01, "PBEsol": 1.69, "LDA": 1.67, "HSE06": 2.81}, {"member": "Zn", "r²SCAN+rVV10": 1.83, "r²SCAN": 1.86, "PBEsol": 1.54, "LDA": 1.5, "HSE06": 2.7}], "agreement": {"margin": 0.03, "all methods": {"on_each_member's_sign": {"agree": 3, "disagree": 0}, "on_each_pair's_order": {"agree": 3, "disagree": 0}}, "r²SCAN against r²SCAN+rVV10": {"on_each_member's_sign": {"agree": 3, "disagree": 0}, "on_each_pair's_order": {"agree": 3, "disagree": 0}, "mean_difference": 0.0167, "mean_absolute_difference_as_percent_of_the_mean_size": 0.8, "mean_absolute_difference_in_changes_between_members_as_percent_of_their_mean_size": 3.9}, "PBEsol against r²SCAN+rVV10": {"on_each_member's_sign": {"agree": 3, "disagree": 0}, "on_each_pair's_order": {"agree": 3, "disagree": 0}, "mean_difference": -0.317, "mean_absolute_difference_as_percent_of_the_mean_size": 15.4, "mean_absolute_difference_in_changes_between_members_as_percent_of_their_mean_size": 11.8}, "LDA against r²SCAN+rVV10": {"on_each_member's_sign": {"agree": 3, "disagree": 0}, "on_each_pair's_order": {"agree": 3, "disagree": 0}, "mean_difference": -0.343, "mean_absolute_difference_as_percent_of_the_mean_size": 16.7, "mean_absolute_difference_in_changes_between_members_as_percent_of_their_mean_size": 7.8}, "HSE06 against r²SCAN+rVV10": {"on_each_member's_sign": {"agree": 3, "disagree": 0}, "on_each_pair's_order": {"agree": 3, "disagree": 0}, "mean_difference": 0.837, "mean_absolute_difference_as_percent_of_the_mean_size": 40.7, "mean_absolute_difference_in_changes_between_members_as_percent_of_their_mean_size": 11.8}}}, {"quantity": "the barrier to uniform reversal by the layered hexagonal structure, in meV per formula unit", "methods_and_checks": ["DFT, from structures that the learned potential PET-MAD proposed. Each semilocal functional has its own relaxations, and any other method is a single point on those of r²SCAN+rVV10. A barrier is its top over the starting state, so it leaves out the larger climb from any lower structure on the way. Barriers have no measured values. The nearest checks against measurements follow, for r²SCAN+rVV10. The steepest slope of a uniform reversal's energy against its polarisation, in stress-free cells, against alloy films' coercive fields: 4.0 times as large on 9 values (mark 50%). This missed our marks. In clamped AlScN it's 6 times. Films switch by nuclei and moving walls. That slope's relative changes, against those of coercive fields: the changes are 39% off; 12 of 14 go the right way. This met our marks."], "members": [{"member": "Mg", "r²SCAN+rVV10": 134.2, "r²SCAN": 143.4, "PBEsol": 107.9, "LDA": 103.2, "HSE06": 133.9}, {"member": "Ca", "r²SCAN+rVV10": 205.3, "r²SCAN": 215.8, "PBEsol": 161.1, "LDA": 154.3, "HSE06": 205.7}, {"member": "Zn", "r²SCAN+rVV10": 203.6, "r²SCAN": 214.4, "PBEsol": 172.0, "LDA": 170.5, "HSE06": 201.6}], "agreement": {"margin": 2.0, "all methods": {"on_each_member's_sign": {"agree": 3, "disagree": 0}, "on_each_pair's_order": {"agree": 2, "disagree": 1}}, "r²SCAN against r²SCAN+rVV10": {"on_each_member's_sign": {"agree": 3, "disagree": 0}, "on_each_pair's_order": {"agree": 2, "disagree": 0, "too_close_to_tell": 1}, "mean_difference": 10.2, "mean_absolute_difference_as_percent_of_the_mean_size": 5.6, "mean_absolute_difference_in_changes_between_members_as_percent_of_their_mean_size": 2.3}, "PBEsol against r²SCAN+rVV10": {"on_each_member's_sign": {"agree": 3, "disagree": 0}, "on_each_pair's_order": {"agree": 2, "disagree": 0, "too_close_to_tell": 1}, "mean_difference": -34.0, "mean_absolute_difference_as_percent_of_the_mean_size": 18.8, "mean_absolute_difference_in_changes_between_members_as_percent_of_their_mean_size": 25.2}, "LDA against r²SCAN+rVV10": {"on_each_member's_sign": {"agree": 3, "disagree": 0}, "on_each_pair's_order": {"agree": 2, "disagree": 0, "too_close_to_tell": 1}, "mean_difference": -38.4, "mean_absolute_difference_as_percent_of_the_mean_size": 21.2, "mean_absolute_difference_in_changes_between_members_as_percent_of_their_mean_size": 28.1}, "HSE06 against r²SCAN+rVV10": {"on_each_member's_sign": {"agree": 3, "disagree": 0}, "on_each_pair's_order": {"agree": 2, "disagree": 0, "too_close_to_tell": 1}, "mean_difference": -0.633, "mean_absolute_difference_as_percent_of_the_mean_size": 0.5, "mean_absolute_difference_in_changes_between_members_as_percent_of_their_mean_size": 3.4}}}, {"quantity": "the barrier on the lowest free path found, in meV per formula unit", "methods_and_checks": ["DFT, from structures that the learned potential PET-MAD proposed. Each semilocal functional has its own relaxations, and any other method is a single point on those of r²SCAN+rVV10. A barrier is its top over the starting state, so it leaves out the larger climb from any lower structure on the way. On a free path the rows of atoms needn't reverse in step, so its barrier depends on the cell's size. The main method is r²SCAN+rVV10. The other methods have only the saddle that is highest in the main one. Barriers have no measured values. The nearest checks against measurements follow, for r²SCAN+rVV10. The steepest slope of a uniform reversal's energy against its polarisation, in stress-free cells, against alloy films' coercive fields: 4.0 times as large on 9 values (mark 50%). This missed our marks. In clamped AlScN it's 6 times. Films switch by nuclei and moving walls. That slope's relative changes, against those of coercive fields: the changes are 39% off; 12 of 14 go the right way. This met our marks."], "members": [{"member": "Mg", "r²SCAN+rVV10": 81.0, "r²SCAN": 78.1, "PBEsol": 78.4, "LDA": 81.0, "HSE06": 78.3}, {"member": "Ca", "r²SCAN+rVV10": 70.7, "r²SCAN": 67.8, "PBEsol": 67.6, "LDA": 70.3, "HSE06": 68.1}, {"member": "Zn", "r²SCAN+rVV10": 82.4, "r²SCAN": 78.7, "PBEsol": 78.6, "LDA": 81.8, "HSE06": 77.8}], "agreement": {"margin": 2.0, "all methods": {"on_each_member's_sign": {"agree": 3, "disagree": 0}, "on_each_pair's_order": {"agree": 2, "disagree": 0, "too_close_to_tell": 1}}, "r²SCAN against r²SCAN+rVV10": {"on_each_member's_sign": {"agree": 3, "disagree": 0}, "on_each_pair's_order": {"agree": 2, "disagree": 0, "too_close_to_tell": 1}, "mean_difference": -3.17, "mean_absolute_difference_as_percent_of_the_mean_size": 4.1, "mean_absolute_difference_in_changes_between_members_as_percent_of_their_mean_size": 6.8}, "PBEsol against r²SCAN+rVV10": {"on_each_member's_sign": {"agree": 3, "disagree": 0}, "on_each_pair's_order": {"agree": 2, "disagree": 0, "too_close_to_tell": 1}, "mean_difference": -3.17, "mean_absolute_difference_as_percent_of_the_mean_size": 4.1, "mean_absolute_difference_in_changes_between_members_as_percent_of_their_mean_size": 10.3}, "LDA against r²SCAN+rVV10": {"on_each_member's_sign": {"agree": 3, "disagree": 0}, "on_each_pair's_order": {"agree": 2, "disagree": 0, "too_close_to_tell": 1}, "mean_difference": -0.333, "mean_absolute_difference_as_percent_of_the_mean_size": 0.4, "mean_absolute_difference_in_changes_between_members_as_percent_of_their_mean_size": 5.1}, "HSE06 against r²SCAN+rVV10": {"on_each_member's_sign": {"agree": 3, "disagree": 0}, "on_each_pair's_order": {"agree": 2, "disagree": 0, "too_close_to_tell": 1}, "mean_difference": -3.3, "mean_absolute_difference_as_percent_of_the_mean_size": 4.2, "mean_absolute_difference_in_changes_between_members_as_percent_of_their_mean_size": 17.1}}}, {"quantity": "the polarisation that reverses by the layered hexagonal structure, in μC/cm²", "methods_and_checks": ["DFT, from structures that the learned potential PET-MAD proposed. Each semilocal functional has its own relaxations, and any other method is a single point on those of r²SCAN+rVV10. The nearest checks against measurements follow, for r²SCAN+rVV10. The polarisation, against the remanent one of AlScN, AlBN, AlYN, AlGdN, GaScN and ZnMgO films: 7% off on 15 values (mark 10%); the changes are 37% off; 6 of 6 go the right way. This met our marks."], "members": [{"member": "Mg", "r²SCAN+rVV10": 127.2, "r²SCAN": 127.2, "PBEsol": 126.1, "LDA": 127.8}, {"member": "Ca", "r²SCAN+rVV10": 122.5, "r²SCAN": 122.4, "PBEsol": 121.4, "LDA": 122.9}, {"member": "Zn", "r²SCAN+rVV10": 131.1, "r²SCAN": 130.8, "PBEsol": 130.3, "LDA": 132.3}], "agreement": {"margin": 0.3, "all methods": {"on_each_member's_sign": {"agree": 3, "disagree": 0}, "on_each_pair's_order": {"agree": 3, "disagree": 0}}, "r²SCAN against r²SCAN+rVV10": {"on_each_member's_sign": {"agree": 3, "disagree": 0}, "on_each_pair's_order": {"agree": 3, "disagree": 0}, "mean_difference": -0.133, "mean_absolute_difference_as_percent_of_the_mean_size": 0.1, "mean_absolute_difference_in_changes_between_members_as_percent_of_their_mean_size": 3.5}, "PBEsol against r²SCAN+rVV10": {"on_each_member's_sign": {"agree": 3, "disagree": 0}, "on_each_pair's_order": {"agree": 3, "disagree": 0}, "mean_difference": -1.0, "mean_absolute_difference_as_percent_of_the_mean_size": 0.8, "mean_absolute_difference_in_changes_between_members_as_percent_of_their_mean_size": 3.5}, "LDA against r²SCAN+rVV10": {"on_each_member's_sign": {"agree": 3, "disagree": 0}, "on_each_pair's_order": {"agree": 3, "disagree": 0}, "mean_difference": 0.733, "mean_absolute_difference_as_percent_of_the_mean_size": 0.6, "mean_absolute_difference_in_changes_between_members_as_percent_of_their_mean_size": 9.3}}}]}